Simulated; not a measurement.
{"formula": "SrCu2S2", "space_group": "I4_1/amd", "property": "orbital make-up of the electronic states", "method": {"name": "r²SCAN, with Löwdin's projections of the states", "program": "our DFT code", "known_error": "In our tests on 61 crystals, our DFT code and VASP agreed within 0.05 eV on a centre and 1 point on a share nine times in ten, but another choice of orbitals often changes a share by 10 to 60% of itself, and typically moves a centre by 0.1 eV, or by 0.3 for an early metal's d and 0.7 for a metal's p."}, "notes": ["Our DFT code projects the states on free atoms' orbitals, made orthogonal by Löwdin's method, and our own script averages over energy, so counts and shares are approximate.", "A shell's centre is the mean energy of the middle 80% of its filled states, over all its element's atoms, and its marks are the means around their 10% and 90% points. Its count includes its share of the bonds, so a formally empty shell has one too.", "Energies are from the valence-band top, and states are counted down to −12 eV, or −17 for S 3p. A shell may have gaps between its marks, so its centre is a mean and needn't be a level. Weight in a distant band can pull a mark far out, and the centre too.", "The shares of the highest filled and the lowest empty state are means over any states that are degenerate with them. Those within 0.3 eV can differ, since a flatter band nearby can outweigh that state.", "The rest of the states lies in shells that aren't named, such as most elements' outer s, or in no orbital, as between the atoms. Most metals' empty p shells aren't projected on, so their neighbours' counts and shares take in part of that weight.", "The empty d shell of Sr is projected on for the shares, and not for the counts.", "The d shell of Sr is wide enough to take in part of the neighbours' states, so its weight in the filled states can be too high.", "The remaining notes are on the crystal's structure and ground state.", "r²SCAN puts Cu's and Ag's filled d levels too high, so such a compound's gap is typically 0.6 to 1.1 eV too narrow, and can close."], "caution": "The crystal's structure or ground state is in some doubt; see the notes after the results.", "values": {"filled_shells": {"Cu 3d": {"electrons_per_atom": 9.7, "centre_eV": -1.44, "lower_mark_eV": -3.1, "upper_mark_eV": -0.6}, "S 3p": {"electrons_per_atom": 5.2, "centre_eV": -3.02, "lower_mark_eV": -4.6, "upper_mark_eV": -0.7}}, "shares_within_0.3_eV_of_the_valence_band_top_percent": {"Cu 3d": 60, "S 3p": 28, "Sr 4d": 3, "the rest": 10}, "shares_within_0.3_eV_of_the_conduction_band_bottom_percent": {"Sr 4d": 71, "S 3p": 2, "Cu 3d": 1, "the rest": 26}, "shares_of_the_highest_filled_state_percent": {"Cu 3d": 57, "S 3p": 35, "the rest": 8}, "shares_of_the_lowest_empty_state_percent": {"Sr 4d": 79, "Cu 3d": 2, "S 3p": 1, "the rest": 18}}, "structure": {"origin_choice": 2, "cell": {"a": 6.073, "c": 11.984}, "sites": [["Sr", "4a", 0, 0.75, 0.125], ["Cu", "8d", 0, 0, 0.5], ["S", "8e", 0, 0.25, 0.1238]], "relaxed_in": "r²SCAN", "starting_structure": "a calculated one, made by putting other elements into a structure from the Materials Project or the Crystallography Open Database and relaxing it with the learned potential PET-OMat"}, "ground_state": {"method": "r²SCAN", "program": "our DFT code", "energy_above_hull_meV_per_atom": 42, "magnetic_order": "none"}, "notes_on_the_results": {"notes": ["The remaining notes are on the crystal's structure and ground state.", "Another structure of this formula, one built by analogy in space group Pnma, lies 30 meV per atom below the crystal."]}, "run_times": {"this_property": ["Our DFT code, r²SCAN single point with density of states, 2 runs (10 atoms, 5×5×5 k-mesh, 10×10×10 k-mesh for the density of states): 12 to 17 s each on 16 vCPUs (AMD EPYC).", "Of these, the runs added for the analysis of the shells (methods run: r²SCAN) used 3.2 vCPU-minutes.", "Of these, the runs added for the analysis of the band edges (methods run: r²SCAN) used 4.5 vCPU-minutes.", "A calculation may also rest on runs that weren't added for it."]}}